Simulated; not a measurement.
{"formula": "YbCl2", "space_group": "Pbca", "property": "spin–orbit splittings at the band edges", "method": {"name": "r²SCAN with spin–orbit coupling", "program": "dft", "known_error": "In our tests on 11 semiconductors with no atom heavier than tellurium, r²SCAN's split-off energies were typically 5% under the measured ones (in Carrier and Wei, arXiv:cond-mat/0403409), while its gaps are usually too narrow, and its spin splittings have had only one test against measurement (Sakano et al., arXiv:1205.3005)."}, "notes": ["The bands, and so the gap, were made self-consistent with spin–orbit coupling, with no atom moved.", "The crystal has an inversion, which with time reversal keeps every level twofold, so no band's spins are split.", "The remaining notes are on the crystal's structure and ground state.", "r²SCAN binds trivalent Yb too weakly, by about 0.6 eV for each Yb atom beyond its usual error, and divalent YbCl₂ by 0.4, in our tests against measurement.", "r²SCAN puts ytterbium's filled 4f states too high, so the real gap may be much wider than r²SCAN's.", "With spin–orbit coupling a gap in r²SCAN is usually too narrow, so it needn't be nearer the real one than the gap without."], "caution": "The crystal's structure or ground state is in some doubt; see the notes after the results.", "values": {"r²SCAN_gap_without_the_coupling_eV": 1.34, "r²SCAN_gap_with_the_coupling_eV": 0.81, "valence_top_at": "Γ", "conduction_bottom_at": "Γ", "valence_spin_splitting_meV": 0, "valence_spin_splitting_coefficient_α_eV_Å": 0, "conduction_spin_splitting_meV": 0, "conduction_spin_splitting_coefficient_α_eV_Å": 0}, "structure": {"cell": {"a": 6.647, "b": 13.002, "c": 6.896}, "sites": [["Yb", "8c", 0.23, 0.1115, 0.0465], ["Cl", "8c", 0.0028, 0.0303, 0.7357], ["Cl", "8c", 0.1479, 0.706, 0.3858]], "relaxed_in": "r²SCAN", "starting_structure": "a calculated one from the Materials Project"}, "ground_state": {"method": "r²SCAN", "program": "dft", "energy_above_hull_meV_per_atom": 0, "magnetic_order": "none"}, "notes_on_the_results": {"notes": ["Without the coupling, neither edge is a threefold level that lies clear of the other bands, so no split-off energy is given.", "The remaining notes are on the crystal's structure and ground state.", "The ground state's band edges weren't searched for again with spin–orbit coupling, so its gap with that may be too wide."]}, "run_times": {"this_property": ["r²SCAN+SOC single point with band energies (24 atoms, 18 k-points, with a search for the band edges over many further k-points): 40 s on 16 vCPUs (AMD EPYC)."]}}